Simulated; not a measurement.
{"material": "amorphous Si₀.₈Nb₀.₂O₂.₁ on Si", "family": "amorphous insulators on silicon, germanium and other cubic channels", "design": {"channel": "Si", "host": "Si", "guest": "Nb", "share": 0.2, "nitrogen": 0}, "what": "one periodic stack of amorphous Si₀.₈Nb₀.₂O₂.₁ and Si(001), with two interfaces", "formula": "Nb8O100Si120", "method": "A stack is periodic, with two abrupt interfaces on Si(001), and has no native oxide, interlayer, hydrogen or fixed charge. The insulator has just enough extra anions to take the electrons of the faces' cut bonds. The insulator was melted and quenched between the faces by the learned potential PET-MAD, with every mass set to 25 u, under restraints that keep the channel whole, its back bonds free of anions, the anions apart and the film unpolarised. Then r²SCAN relaxed it for up to about eight steps at one k-point, with the channel's inner planes held, and lined up the two sides by the potentials at their atoms. The insulator's edges are medians over 6 cells of the glass alone, which PET-MAD quenched and r²SCAN relaxed. They are from PBE0 with 1/ε∞ of exact exchange, in one snapshot of PET-MAD's zero-point and 300 K vibrations. The channel's edges are HSE06's at r²SCAN's lattice, with the valence edge raised as spin–orbit coupling raises r²SCAN's. The code is our DFT code, but for the channel's lattice and spin–orbit shift and the glass's ε∞, which are VASP's.", "check_against_measurements": {"summary": "This method failed its check, against internal photoemission from one group on 12 channels and photoemission from seven groups on silicon. Between channels, a change in the insulator's conduction edge over the channel's valence edge was 0.68 eV off (root mean square), where 0.5 was allowed and predicting no change gives 0.70. A change of insulator was 0.69 eV off for electrons, against 0.64, and 0.87 for holes, against 0.92. Without silica, both were about twice as far off as predicting no change. Against internal photoemission, the conduction edges of insulators other than silica lay 0.5 eV too low on silicon, on average, and 0.5 eV too high on germanium. Barriers for holes were 0.7 eV too high on average, and Al₂O₃'s and HfO₂'s on silicon 0.9 to 2.3 eV too high. Nine of the alloy channels weren't compared, SiGe among them. The channel's gap, which the barrier for electrons subtracts, is unchecked, as are the density, the permittivity and the bonds.", "properties": {}}, "caveats": ["The potential feels no long-range field, and it sets where the ions near the interface end up, and so the interface's dipole. Melting eight pairs again in r²SCAN moved their mean barriers by up to 0.7 eV, and the standard errors leave that out.", "A stack has a gap if r²SCAN gives it over 0.3 eV at its one k-point. The others are averaged in, and the mean is unsound if they are the majority.", "By our own rule, a cell is partly crystallised if its cations' strongest Bragg peak is over half a perfect crystal's. Glassy ones have 0.15 to 0.4 of it, and some lie between.", "The hybrid's gaps of these glasses can miss those of real films by about 2 eV either way. Silica's is 9.9 eV against a measured 8.9 (Afanas'ev and Stesmans, 2000)."], "against_photoemission": "This very pair wasn't compared. In the check's SiO₂ on Si, the insulator's conduction edge over the channel's valence edge is 0.11 eV below the median of 3 series of measurements (whose values span 0.2 eV), and the barrier for holes is 1.13 eV above the median of 5 series of measurements (whose values span 0.5 eV). This design may miss by another amount.", "this_stack": {"electron_barrier_ev": 1.31, "hole_barrier_ev": 5.09, "r2scan_gap_at_one_k_point_ev": 0.981}, "mean_of_all_stacks": {"electron_barrier_ev": null, "hole_barrier_ev": null, "percent_with_a_gap": 40.0}, "partly_crystallised": false, "strongest_bragg_peak_of_the_cations": 0.213, "mean_atom_of_the_channel_faces": {"bonds_to_insulator_anions": 2.0, "bonds_to_insulator_cations": 0.0, "bonds_along_the_face": 0.0, "share_with_under_four_bonds": 0.0}, "largest_force_left_ev_angstrom": 0.093, "quench_ps": 13.8, "structure_from_learned_potential": {"lattice_angstrom": [[10.88, 0.0, 0.0], [0.0, 10.88, 0.0], [0.0, 0.0, 33.43]], "sites_fractional": [["Si", 0.0071, 0.013, 0.4279], ["Si", 0.3124, 0.2885, 0.4129], ["Si", 0.0327, 0.4979, 0.4102], ["Si", 0.2244, 0.7254, 0.4085], ["Si", 0.5412, 0.024, 0.405], ["Si", 0.7307, 0.2445, 0.3999], ["Si", 0.5034, 0.5008, 0.3957], ["Si", 0.7126, 0.6969, 0.4002], ["Si", 0.1434, 0.3637, 0.3698], ["Si", 0.3827, 0.126, 0.3699], ["Si", 0.1137, 0.8796, 0.3747], ["Si", 0.3701, 0.6339, 0.3641], ["Si", 0.6221, 0.3706, 0.3571], ["Si", 0.8872, 0.123, 0.3731], ["Si", 0.6308, 0.8685, 0.3652], ["Si", 0.8775, 0.6025, 0.3673], ["Si", 0.0059, 0.2471, 0.3287], ["Si", 0.2455, 0.9997, 0.3304], ["Si", 0.9961, 0.7503, 0.3291], ["Si", 0.2487, 0.499, 0.3256], ["Si", 0.4926, 0.2423, 0.3228], ["Si", 0.7599, 0.0006, 0.3277], ["Si", 0.499, 0.7543, 0.3244], ["Si", 0.7531, 0.4975, 0.3225], ["Si", 0.125, 0.125, 0.2848], ["Si", 0.375, 0.375, 0.2848], ["Si", 0.125, 0.625, 0.2848], ["Si", 0.375, 0.875, 0.2848], ["Si", 0.625, 0.125, 0.2848], ["Si", 0.875, 0.375, 0.2848], ["Si", 0.625, 0.625, 0.2848], ["Si", 0.875, 0.875, 0.2848], ["Si", 0.0, 0.0, 0.2441], ["Si", 0.25, 0.25, 0.2441], ["Si", 0.0, 0.5, 0.2441], ["Si", 0.25, 0.75, 0.2441], ["Si", 0.5, 0.0, 0.2441], ["Si", 0.75, 0.25, 0.2441], ["Si", 0.5, 0.5, 0.2441], ["Si", 0.75, 0.75, 0.2441], ["Si", 0.125, 0.375, 0.2034], ["Si", 0.375, 0.125, 0.2034], ["Si", 0.125, 0.875, 0.2034], ["Si", 0.375, 0.625, 0.2034], ["Si", 0.625, 0.375, 0.2034], ["Si", 0.875, 0.125, 0.2034], ["Si", 0.625, 0.875, 0.2034], ["Si", 0.875, 0.625, 0.2034], ["Si", 0.0, 0.25, 0.1627], ["Si", 0.25, 0.0, 0.1627], ["Si", 0.0, 0.75, 0.1627], ["Si", 0.25, 0.5, 0.1627], ["Si", 0.5, 0.25, 0.1627], ["Si", 0.75, 0.0, 0.1627], ["Si", 0.5, 0.75, 0.1627], ["Si", 0.75, 0.5, 0.1627], ["Si", 0.125, 0.125, 0.122], ["Si", 0.375, 0.375, 0.122], ["Si", 0.125, 0.625, 0.122], ["Si", 0.375, 0.875, 0.122], ["Si", 0.625, 0.125, 0.122], ["Si", 0.875, 0.375, 0.122], ["Si", 0.625, 0.625, 0.122], ["Si", 0.875, 0.875, 0.122], ["Si", 0.9957, 0.0042, 0.0793], ["Si", 0.2482, 0.253, 0.081], ["Si", 0.0039, 0.4986, 0.0842], ["Si", 0.2515, 0.7462, 0.0812], ["Si", 0.4989, 0.001, 0.0859], ["Si", 0.749, 0.2521, 0.0783], ["Si", 0.5007, 0.4994, 0.0783], ["Si", 0.7498, 0.7507, 0.0819], ["Si", 0.1302, 0.3887, 0.0409], ["Si", 0.3744, 0.117, 0.0456], ["Si", 0.1209, 0.87, 0.0422], ["Si", 0.3759, 0.6258, 0.037], ["Si", 0.6254, 0.3783, 0.0345], ["Si", 0.8747, 0.1295, 0.0346], ["Si", 0.6234, 0.886, 0.0456], ["Si", 0.8775, 0.6182, 0.0453], ["Si", 0.995, 0.2829, 0.0], ["Si", 0.2746, 0.9662, 0.006], ["Si", 0.0073, 0.7296, 0.0038], ["Si", 0.222, 0.535, 0.9946], ["Si", 0.5012, 0.2255, 0.0023], ["Si", 0.7099, 0.0251, 0.9994], ["Si", 0.4903, 0.7787, 0.0041], ["Si", 0.7881, 0.4864, 0.9981], ["O", 0.2865, 0.2414, 0.4585], ["Si", 0.1854, 0.1705, 0.4863], ["Si", 0.3002, 0.7511, 0.6541], ["Si", 0.9506, 0.1007, 0.7018], ["O", 0.9751, 0.055, 0.7472], ["O", 0.035, 0.7137, 0.8237], ["O", 0.7954, 0.7011, 0.8172], ["O", 0.1887, 0.2269, 0.8937], ["Si", 0.5296, 0.7586, 0.7023], ["Si", 0.0034, 0.3853, 0.5007], ["O", 0.9957, 0.6958, 0.4776], ["O", 0.1167, 0.9104, 0.5127], ["O", 0.5528, 0.3435, 0.8568], ["O", 0.8008, 0.7902, 0.51], ["O", 0.1153, 0.6385, 0.9868], ["Si", 0.2154, 0.4782, 0.6441], ["O", 0.7418, 0.5629, 0.7333], ["O", 0.6065, 0.5963, 0.4164], ["O", 0.3137, 0.4197, 0.8753], ["O", 0.5812, 0.6846, 0.6633], ["O", 0.8101, 0.7828, 0.6023], ["O", 0.6067, 0.1284, 0.9848], ["O", 0.3976, 0.3743, 0.5287], ["O", 0.7448, 0.0159, 0.6092], ["O", 0.7428, 0.9974, 0.765], ["O", 0.2481, 0.1152, 0.5269], ["Si", 0.2727, 0.5375, 0.9021], ["O", 0.762, 0.2811, 0.758], ["O", 0.5853, 0.7384, 0.9686], ["Nb", 0.7496, 0.759, 0.9484], ["O", 0.6774, 0.5513, 0.8684], ["O", 0.2843, 0.7135, 0.8289], ["Si", 0.6508, 0.4387, 0.8381], ["O", 0.2454, 0.6137, 0.6636], ["Si", 0.6898, 0.0119, 0.7199], ["O", 0.325, 0.3779, 0.6504], ["Si", 0.038, 0.3754, 0.7056], ["O", 0.5663, 0.3911, 0.7309], ["O", 0.3198, 0.7417, 0.5291], ["O", 0.9178, 0.774, 0.9672], ["O", 0.8767, 0.1481, 0.8116], ["O", 0.5609, 0.6883, 0.5671], ["O", 0.1506, 0.5883, 0.8788], ["O", 0.6343, 0.251, 0.5671], ["O", 0.0883, 0.2667, 0.5042], ["O", 0.555, 0.0926, 0.8599], ["Si", 0.5612, 0.9983, 0.4913], ["Si", 0.4519, 0.0095, 0.8833], ["O", 0.391, 0.7291, 0.615], ["O", 0.3584, 0.939, 0.8514], ["O", 0.6245, 0.3852, 0.4879], ["Si", 0.6173, 0.2581, 0.7478], ["O", 0.0608, 0.0446, 0.675], ["O", 0.1022, 0.2456, 0.9677], ["O", 0.3634, 0.2178, 0.5896], ["O", 0.1581, 0.5281, 0.799], ["Nb", 0.4156, 0.7743, 0.8624], ["O", 0.1157, 0.0865, 0.4521], ["Si", 0.8461, 0.6559, 0.6253], ["O", 0.9635, 0.586, 0.6072], ["O", 0.9209, 0.9049, 0.8056], ["O", 0.1756, 0.0716, 0.6051], ["O", 0.3747, 0.6481, 0.9008], ["Si", 0.5113, 0.2154, 0.8357], ["Si", 0.83, 0.9362, 0.5029], ["O", 0.8611, 0.3421, 0.5052], ["O", 0.9602, 0.2494, 0.701], ["Si", 0.7647, 0.4097, 0.4756], ["Nb", 0.1456, 0.7599, 0.5033], ["Si", 0.1074, 0.3936, 0.787], ["Nb", 0.255, 0.1822, 0.9436], ["O", 0.9185, 0.9624, 0.4641], ["O", 0.3863, 0.2662, 0.9713], ["O", 0.7927, 0.5554, 0.4793], ["Nb", 0.6857, 0.1828, 0.6166], ["O", 0.6048, 0.1373, 0.7189], ["O", 0.3829, 0.094, 0.9157], ["O", 0.7875, 0.7555, 0.4373], ["O", 0.186, 0.4996, 0.5972], ["O", 0.8885, 0.3806, 0.9837], ["Nb", 0.5276, 0.2883, 0.5225], ["O", 0.1041, 0.694, 0.5557], ["O", 0.5516, 0.2195, 0.7895], ["O", 0.5311, 0.8896, 0.5223], ["O", 0.3643, 0.2092, 0.8388], ["O", 0.1983, 0.8572, 0.6457], ["O", 0.8771, 0.9718, 0.5473], ["Nb", 0.5609, 0.6004, 0.6137], ["Si", 0.9193, 0.7585, 0.7977], ["Si", 0.8459, 0.2885, 0.7983], ["O", 0.7082, 0.0154, 0.4923], ["O", 0.7389, 0.9326, 0.962], ["O", 0.3804, 0.872, 0.9892], ["Si", 0.2571, 0.2939, 0.8563], ["O", 0.3704, 0.9715, 0.5774], ["O", 0.7632, 0.5836, 0.9615], ["Si", 0.8534, 0.9239, 0.5929], ["O", 0.2554, 0.4936, 0.9484], ["O", 0.3883, 0.7957, 0.6912], ["O", 0.9214, 0.716, 0.7509], ["O", 0.2109, 0.0308, 0.9668], ["Si", 0.426, 0.3132, 0.622], ["O", 0.2498, 0.7635, 0.4543], ["O", 0.9599, 0.4963, 0.7173], ["O", 0.0315, 0.477, 0.537], ["O", 0.4959, 0.1259, 0.504], ["O", 0.9844, 0.9278, 0.6147], ["O", 0.6043, 0.5035, 0.7968], ["O", 0.9607, 0.3773, 0.7905], ["O", 0.4938, 0.4423, 0.6053], ["O", 0.1313, 0.6088, 0.4116], ["Si", 0.6988, 0.6906, 0.8529], ["O", 0.8617, 0.6749, 0.6736], ["Si", 0.1565, 0.6361, 0.8321], ["O", 0.7831, 0.3452, 0.4323], ["Si", 0.8477, 0.6929, 0.4767], ["O", 0.5264, 0.6514, 0.7373], ["O", 0.1412, 0.3606, 0.7411], ["O", 0.8102, 0.0465, 0.6913], ["Si", 0.607, 0.5278, 0.7487], ["O", 0.6349, 0.1387, 0.4172], ["O", 0.1, 0.4104, 0.6638], ["O", 0.1617, 0.3032, 0.8204], ["O", 0.4138, 0.4007, 0.4203], ["O", 0.6121, 0.8848, 0.7098], ["Nb", 0.428, 0.8137, 0.5601], ["Si", 0.2867, 0.0964, 0.5737], ["O", 0.5659, 0.7416, 0.8373], ["Si", 0.1087, 0.9745, 0.6351], ["O", 0.5017, 0.8804, 0.9022], ["Si", 0.8724, 0.6142, 0.7182], ["O", 0.7284, 0.5644, 0.6161], ["O", 0.7482, 0.7629, 0.8927], ["O", 0.5332, 0.2326, 0.6433], ["O", 0.7729, 0.3576, 0.8334], ["Si", 0.0705, 0.5629, 0.5742], ["O", 0.8029, 0.2731, 0.6331], ["Si", 0.8791, 0.0274, 0.7829], ["O", 0.5064, 0.9611, 0.4479], ["O", 0.0183, 0.4457, 0.4561]]}, "structure_after_r2scan": {"lattice_angstrom": [[10.88, 0.0, 0.0], [0.0, 10.88, 0.0], [0.0, 0.0, 33.43]], "sites_fractional": [["Si", 0.0102, 0.0161, 0.4243], ["Si", 0.3098, 0.2948, 0.411], ["Si", 0.0336, 0.5026, 0.4089], ["Si", 0.2225, 0.7297, 0.4064], ["Si", 0.5422, 0.028, 0.4025], ["Si", 0.7305, 0.2504, 0.3987], ["Si", 0.5032, 0.5042, 0.3947], ["Si", 0.7119, 0.7015, 0.3986], ["Si", 0.1432, 0.3688, 0.3687], ["Si", 0.3805, 0.1286, 0.3699], ["Si", 0.1104, 0.8807, 0.3731], ["Si", 0.3702, 0.6376, 0.3638], ["Si", 0.6212, 0.3739, 0.3561], ["Si", 0.8893, 0.1294, 0.3728], ["Si", 0.631, 0.8719, 0.3635], ["Si", 0.8776, 0.6052, 0.3674], ["Si", 0.0074, 0.2501, 0.3277], ["Si", 0.2456, 0.0007, 0.3296], ["Si", 0.9955, 0.7496, 0.3281], ["Si", 0.2508, 0.5019, 0.325], ["Si", 0.4927, 0.2431, 0.3226], ["Si", 0.762, 0.0035, 0.3272], ["Si", 0.4998, 0.7552, 0.3237], ["Si", 0.7547, 0.4992, 0.3223], ["Si", 0.125, 0.125, 0.2848], ["Si", 0.375, 0.375, 0.2848], ["Si", 0.125, 0.625, 0.2848], ["Si", 0.375, 0.875, 0.2848], ["Si", 0.625, 0.125, 0.2848], ["Si", 0.875, 0.375, 0.2848], ["Si", 0.625, 0.625, 0.2848], ["Si", 0.875, 0.875, 0.2848], ["Si", 0.0, 0.0, 0.2441], ["Si", 0.25, 0.25, 0.2441], ["Si", 0.0, 0.5, 0.2441], ["Si", 0.25, 0.75, 0.2441], ["Si", 0.5, 0.0, 0.2441], ["Si", 0.75, 0.25, 0.2441], ["Si", 0.5, 0.5, 0.2441], ["Si", 0.75, 0.75, 0.2441], ["Si", 0.125, 0.375, 0.2034], ["Si", 0.375, 0.125, 0.2034], ["Si", 0.125, 0.875, 0.2034], ["Si", 0.375, 0.625, 0.2034], ["Si", 0.625, 0.375, 0.2034], ["Si", 0.875, 0.125, 0.2034], ["Si", 0.625, 0.875, 0.2034], ["Si", 0.875, 0.625, 0.2034], ["Si", 0.0, 0.25, 0.1627], ["Si", 0.25, 0.0, 0.1627], ["Si", 0.0, 0.75, 0.1627], ["Si", 0.25, 0.5, 0.1627], ["Si", 0.5, 0.25, 0.1627], ["Si", 0.75, 0.0, 0.1627], ["Si", 0.5, 0.75, 0.1627], ["Si", 0.75, 0.5, 0.1627], ["Si", 0.125, 0.125, 0.122], ["Si", 0.375, 0.375, 0.122], ["Si", 0.125, 0.625, 0.122], ["Si", 0.375, 0.875, 0.122], ["Si", 0.625, 0.125, 0.122], ["Si", 0.875, 0.375, 0.122], ["Si", 0.625, 0.625, 0.122], ["Si", 0.875, 0.875, 0.122], ["Si", 0.9949, 0.0043, 0.0792], ["Si", 0.2473, 0.2531, 0.081], ["Si", 0.0032, 0.4994, 0.0841], ["Si", 0.2498, 0.7467, 0.0806], ["Si", 0.4974, 0.0016, 0.0855], ["Si", 0.7482, 0.2516, 0.0781], ["Si", 0.4998, 0.499, 0.0781], ["Si", 0.7488, 0.751, 0.0819], ["Si", 0.1276, 0.3871, 0.0406], ["Si", 0.3704, 0.1159, 0.0448], ["Si", 0.1175, 0.8698, 0.0412], ["Si", 0.3731, 0.6239, 0.0362], ["Si", 0.6227, 0.376, 0.034], ["Si", 0.8719, 0.1273, 0.0341], ["Si", 0.6206, 0.8838, 0.0454], ["Si", 0.8743, 0.6171, 0.0452], ["Si", 0.9914, 0.2818, 0.0001], ["Si", 0.2721, 0.9651, 0.0047], ["Si", 0.0032, 0.727, 0.0032], ["Si", 0.2168, 0.5334, 0.9943], ["Si", 0.4989, 0.2218, 0.0017], ["Si", 0.7065, 0.0218, 0.9991], ["Si", 0.4869, 0.778, 0.0037], ["Si", 0.7853, 0.484, 0.9981], ["O", 0.2767, 0.2551, 0.4571], ["Si", 0.1806, 0.1734, 0.4833], ["Si", 0.3011, 0.7591, 0.6509], ["Si", 0.9501, 0.1049, 0.6991], ["O", 0.9741, 0.0589, 0.7443], ["O", 0.0283, 0.7122, 0.8208], ["O", 0.7876, 0.705, 0.8156], ["O", 0.1829, 0.2264, 0.8935], ["Si", 0.5293, 0.7626, 0.6996], ["Si", 0.9972, 0.3839, 0.4983], ["O", 0.996, 0.7084, 0.4748], ["O", 0.116, 0.9184, 0.5128], ["O", 0.5416, 0.3463, 0.851], ["O", 0.8011, 0.8034, 0.5077], ["O", 0.111, 0.6368, 0.9856], ["Si", 0.2178, 0.4841, 0.6421], ["O", 0.7387, 0.5615, 0.726], ["O", 0.6066, 0.601, 0.4151], ["O", 0.3047, 0.4209, 0.8739], ["O", 0.581, 0.6907, 0.6603], ["O", 0.8155, 0.7932, 0.5996], ["O", 0.6033, 0.1244, 0.9839], ["O", 0.3909, 0.3854, 0.5253], ["O", 0.7457, 0.026, 0.6058], ["O", 0.7419, 0.0019, 0.7614], ["O", 0.247, 0.1273, 0.5248], ["Si", 0.2632, 0.5374, 0.9014], ["O", 0.7545, 0.2801, 0.7563], ["O", 0.5791, 0.7383, 0.9671], ["Nb", 0.745, 0.7559, 0.9482], ["O", 0.6747, 0.5482, 0.8655], ["O", 0.2774, 0.7129, 0.8275], ["Si", 0.6467, 0.4377, 0.8349], ["O", 0.2444, 0.6222, 0.6601], ["Si", 0.6894, 0.0161, 0.7164], ["O", 0.3321, 0.3888, 0.6481], ["Si", 0.0383, 0.3779, 0.704], ["O", 0.5629, 0.3934, 0.727], ["O", 0.3251, 0.7595, 0.5256], ["O", 0.914, 0.7697, 0.9663], ["O", 0.8763, 0.1483, 0.8089], ["O", 0.5657, 0.7041, 0.5642], ["O", 0.1418, 0.5876, 0.8772], ["O", 0.6302, 0.262, 0.5618], ["O", 0.0679, 0.2553, 0.4994], ["O", 0.5418, 0.0942, 0.8545], ["Si", 0.5647, 0.0126, 0.488], ["Si", 0.4419, 0.0119, 0.8801], ["O", 0.3917, 0.7397, 0.6119], ["O", 0.3477, 0.9379, 0.8494], ["O", 0.618, 0.4091, 0.486], ["Si", 0.6107, 0.2597, 0.7444], ["O", 0.0613, 0.0503, 0.6725], ["O", 0.0979, 0.2434, 0.9674], ["O", 0.3647, 0.2308, 0.5866], ["O", 0.1512, 0.5281, 0.7971], ["Nb", 0.408, 0.7743, 0.8619], ["O", 0.1257, 0.0819, 0.4483], ["Si", 0.8499, 0.6634, 0.6213], ["O", 0.9646, 0.5921, 0.602], ["O", 0.9178, 0.9049, 0.8019], ["O", 0.179, 0.0842, 0.6038], ["O", 0.3641, 0.6494, 0.9], ["Si", 0.4979, 0.2174, 0.831], ["Si", 0.8315, 0.9489, 0.4999], ["O", 0.852, 0.3548, 0.5048], ["O", 0.9578, 0.2539, 0.6977], ["Si", 0.7605, 0.424, 0.474], ["Nb", 0.1472, 0.7703, 0.5], ["Si", 0.0988, 0.3937, 0.7863], ["Nb", 0.2511, 0.1815, 0.9437], ["O", 0.9211, 0.9706, 0.4614], ["O", 0.3877, 0.2645, 0.9695], ["O", 0.7947, 0.5681, 0.4775], ["Nb", 0.6878, 0.1949, 0.6103], ["O", 0.6034, 0.1401, 0.7146], ["O", 0.3774, 0.0981, 0.9125], ["O", 0.7839, 0.7667, 0.4354], ["O", 0.1861, 0.4997, 0.5953], ["O", 0.8864, 0.3797, 0.9829], ["Nb", 0.5221, 0.303, 0.5177], ["O", 0.1133, 0.69, 0.5509], ["O", 0.5375, 0.2196, 0.7845], ["O", 0.5357, 0.9096, 0.5212], ["O", 0.3511, 0.215, 0.8344], ["O", 0.1994, 0.8659, 0.6428], ["O", 0.8782, 0.9852, 0.5444], ["Nb", 0.563, 0.6125, 0.6098], ["Si", 0.9122, 0.7579, 0.7955], ["Si", 0.8397, 0.2877, 0.7962], ["O", 0.7118, 0.0311, 0.4893], ["O", 0.7364, 0.9295, 0.9616], ["O", 0.378, 0.8713, 0.9878], ["Si", 0.2461, 0.2944, 0.8559], ["O", 0.3725, 0.9855, 0.5755], ["O", 0.7568, 0.5802, 0.9614], ["Si", 0.8556, 0.9352, 0.5896], ["O", 0.2476, 0.4915, 0.9474], ["O", 0.3882, 0.8003, 0.6886], ["O", 0.9124, 0.716, 0.7485], ["O", 0.209, 0.0267, 0.9646], ["Si", 0.4304, 0.3259, 0.6184], ["O", 0.2487, 0.7794, 0.4514], ["O", 0.9607, 0.4999, 0.7143], ["O", 0.0386, 0.4703, 0.5346], ["O", 0.4958, 0.1412, 0.4976], ["O", 0.9884, 0.94, 0.6104], ["O", 0.6113, 0.5039, 0.7926], ["O", 0.9509, 0.38, 0.7871], ["O", 0.4948, 0.455, 0.6004], ["O", 0.1364, 0.6091, 0.414], ["Si", 0.6928, 0.6901, 0.852], ["O", 0.8675, 0.6786, 0.6697], ["Si", 0.1501, 0.6358, 0.8307], ["O", 0.7771, 0.3524, 0.4318], ["Si", 0.8479, 0.7061, 0.4744], ["O", 0.5276, 0.6548, 0.7344], ["O", 0.1361, 0.3585, 0.7407], ["O", 0.8106, 0.0502, 0.6882], ["Si", 0.6071, 0.5292, 0.7447], ["O", 0.6345, 0.1438, 0.4154], ["O", 0.1072, 0.4131, 0.6634], ["O", 0.145, 0.3051, 0.8213], ["O", 0.4141, 0.4041, 0.4195], ["O", 0.6124, 0.8888, 0.7063], ["Nb", 0.4319, 0.8292, 0.5574], ["Si", 0.2874, 0.109, 0.5713], ["O", 0.5581, 0.737, 0.8366], ["Si", 0.111, 0.9842, 0.6322], ["O", 0.4954, 0.8841, 0.8992], ["Si", 0.871, 0.6161, 0.7143], ["O", 0.73, 0.5752, 0.612], ["O", 0.7416, 0.7602, 0.8919], ["O", 0.54, 0.2475, 0.6391], ["O", 0.766, 0.3511, 0.8321], ["Si", 0.0744, 0.5624, 0.5704], ["O", 0.8084, 0.2836, 0.6249], ["Si", 0.8781, 0.0288, 0.7799], ["O", 0.5114, 0.9639, 0.4458], ["O", 0.0137, 0.4464, 0.4542]]}, "definitions": "The barrier for holes is the channel's valence edge less the insulator's, and that for electrons is the insulator's conduction edge less the channel's. By our own rule, the glass's valence edge passes over one filled level for every 20 anions, which in oxides usually puts it 0.2 to 0.7 eV under the highest, and with nitrogen can put it further. Its conduction edge passes over up to as many empty levels that are spread over fewer than ten atoms.", "notes_on_the_results": {"why_null": "Most of this design's stacks have no gap, so charge can cross their interfaces and pin the line-up. The mean barriers are left null, as are those of each stack with no gap."}, "run_times": ["r²SCAN and HSE06 on the channel's crystal in our DFT code (8 atoms): 26 s on 16 vCPUs (Intel Xeon).", "melt, quench and vibrations of the glass with PET-MAD, 6 runs (124 atoms): 2,899 to 3,081 s each on 4 vCPUs (AMD EPYC).", "r²SCAN relaxation of the glass in our DFT code, 6 runs (124 atoms): 140 to 520 s each on 16 vCPUs (AMD EPYC, Intel Xeon).", "levels of the glass in our DFT code, once with HSE06 and twice with dielectric-dependent PBE0, 6 runs (124 atoms): 265 to 949 s each on 16 vCPUs (AMD EPYC, Intel Xeon).", "melt and quench of the insulator on the channel with PET-MAD, 10 runs (228 atoms): 912 to 1,240 s each on 16 vCPUs (AMD EPYC).", "r²SCAN relaxation of the stack in our DFT code, 10 runs (228 atoms): 105 to 507 s each on 16 vCPUs (AMD EPYC, Intel Xeon)."]}